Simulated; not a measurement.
{"formula": "Ba5Ge2Sb", "space_group": "I4/mcm", "property": "Mössbauer parameters", "of": {"nucleus": "121Sb"}, "method": {"name": "r²SCAN", "program": "dft", "known_error": "In our tests its isomer shifts missed 16 measured ones by 0.5 mm/s on average, and its quadrupole couplings missed 83 measured ones of various elements, three of them Sb's, by 10% in the median."}, "notes": ["The parameters are for atoms at rest. Velocities are for the γ ray of 37.13 keV. The coupling is eQVzz, for the ground level's tabulated quadrupole moment Q of −543 mb (Stone, IAEA, INDC(NDS)-0833, 2021).", "The hyperfine field rests on the calculated magnetic order, leaves out its orbital and dipolar parts, and isn't given as a value. At Sb in Pd₂MnSb it was 15% too large (Phys. Rev. C 13, OSTI 7362589).", "The isomer shift is against InSb, from the density at the nucleus by a straight line that is fitted to the measured shifts of 16 sites. In our tests that line put InSb itself at +0.47 mm/s, and not at zero. How well it ranks similar crystals hasn't been tested.", "Spin–orbit coupling is left out, which can move the gradients at and beside Sb. In our tests it moved some heavy elements' by next to nothing, and Bi's in Bi₂Se₃ by over half.", "The gradients are those of the magnetic state, whose order, uneven filling of the orbitals or slight distortion can give a site a gradient or an asymmetry that the structure's symmetry forbids.", "The remaining notes are on the crystal's structure and ground state.", "r²SCAN can give a metal moments that are too large, or that the real one lacks, and can choose the wrong order."], "caution": "The crystal's structure or ground state is in some doubt; see the notes after the results.", "structure": {"cell": {"a": 8.819, "c": 16.217}, "sites": [["Ba", "4c", 0, 0, 0], ["Ba", "16l", 0.1728, 0.6728, 0.1408], ["Ge", "8h", 0.3912, 0.8912, 0], ["Sb", "4a", 0, 0, 0.25]], "relaxed_in": "r²SCAN", "starting_structure": "a calculated one from the Alexandria database"}, "values": {"sites": {"Sb": {"isomer_shift_mm_per_s": 1.17, "quadrupole_coupling_mm_per_s": -2.94, "Vzz_1e21_V_per_m2": 6.71, "asymmetry": 0, "Vzz_axis": "along c", "contact_hyperfine_field_T": null}}}, "ground_state": {"method": "r²SCAN", "program": "dft", "energy_above_hull_meV_per_atom": 8, "magnetic_order": "ferromagnetic", "kind_of_order_is_decided_in_this_method": false}, "notes_on_the_results": {"notes": ["At Sb the calculation gives a contact hyperfine field of +4.6 T, counted as positive along the crystal's net spin moment.", "By Löwdin's projections, Sb's valence shell holds 1.55 s and 3.99 p electrons, of which the p orbital along the axis of Vzz holds 1.30 electrons, and the two across it 1.35 each on average. These counts move charge from anions to cations, so they compare only between sites with like neighbours, and to about 0.03 electron. In our tests an imbalance of under 0.2 electron followed the gradient poorly. In a few test crystals an s electron was worth about −19 mm/s of shift, and a p electron +1.", "The remaining notes are on the crystal's structure and ground state.", "The magnetic order is undecided, since a rougher run with opposed spins, which are slight within the atomic spheres, ended near or below parallel spins and wasn't followed up."]}, "run_times": {"this_property": ["r²SCAN single point with electric field gradients (16 atoms, 75 k-points, spin-polarised): 28 s on 16 vCPUs (AMD EPYC).", "r²SCAN single point (16 atoms, 75 k-points, spin-polarised): 31 s on 16 vCPUs (AMD EPYC).", "Together these used 16 vCPU-minutes."]}}